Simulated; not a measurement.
{"formula": "BaSc2P2", "space_group": "I4/mmm", "property": "relaxed structure and formation energy", "method": {"name": "r²SCAN+rVV10", "program": "dft"}, "notes": ["A learned potential took the relaxation's first steps, and DFT finished it. No distortion of lower symmetry was looked for, except any that an order of spins or orbitals brings, so the crystal may be unstable against one.", "The hull is built from a list of measured and predicted phases of these elements, in the same method. Most of those were relaxed by a learned potential and then loosely by DFT, which in a few left the potential's cell as it was.", "In our tests the cohesive energies of 22 transition metals missed by 0.4 eV per atom on average, and a compound carries its elements' errors in proportion.", "The states at the Fermi level are averaged over about 0.1 eV.", "Our list of phases has no other structure of this formula, so none was compared.", "r²SCAN+rVV10 can give a metal moments that are too large, or that the real one lacks, and can choose the wrong order."], "values": {"formation_energy_eV_per_atom": -1.292, "energy_above_hull_meV_per_atom": 91, "cohesive_energy_eV_per_atom": 4.84, "band_gap_eV": 0.0, "states_at_fermi_level_per_eV_per_atom": 0.4, "unenhanced_sommerfeld_coefficient_mJ_per_K2_per_mol_of_atoms": 0.94, "density_g_per_cm3": 3.83, "volume_Å3_per_atom": 25.08, "magnetic_order": "antiferromagnetic", "kind_of_order_is_decided_in_this_method": true, "net_moment_μB_per_formula_unit": 0.0, "dimensions_of_bonding": 3, "is_polar": false, "nearest_neighbours_Å": {"Sc–P": 2.64, "Ba–P": 3.57}, "neighbours": {"Ba": "8 P at 3.57 Å [BaP₈ cube]", "Sc": "4 P at 2.64 Å and 4 Sc at 3.06 Å [ScP₄ tetrahedron]", "P": "4 Sc at 2.64 Å and 4 Ba at 3.57 Å"}, "shortest_distances_of_other_pairs_Å": {"Ba–Sc": 3.99}, "lowest_mixture_of_other_formulas": [{"formula": "Sc3P2", "space_group": "Pnma", "share_of_atoms": 0.625, "formation_energy_eV_per_atom": -1.442, "structure_is_from": "the Materials Project"}, {"formula": "Ba5P3", "space_group": "P6_3/mcm", "share_of_atoms": 0.2, "formation_energy_eV_per_atom": -1.191, "structure_is_by_analogy": true}, {"formula": "Ba3ScP3", "space_group": "Pnma", "share_of_atoms": 0.175, "formation_energy_eV_per_atom": -1.392, "structure_is_by_analogy": true}], "energy_above_that_mixture_meV_per_atom": 91}, "structure": {"cell": {"a": 4.321, "c": 13.433}, "sites": [["Ba", "2a", 0, 0, 0], ["Sc", "4d", 0, 0.5, 0.25], ["P", "4e", 0, 0, 0.3626]], "relaxed_in": "r²SCAN+rVV10", "before_relaxation": {"source": "a calculated one from the Alexandria database", "space_group": "I4/mmm", "cell": {"a": 4.365, "c": 13.396}, "sites": [["Ba", "2a", 0, 0, 0], ["Sc", "4d", 0, 0.5, 0.25], ["P", "4e", 0, 0, 0.3608]]}}, "notes_on_the_results": {"notes": ["Through its 8 P, Ba shares faces with 4 Ba, edges with 4 Ba and 8 Sc, and corners with 16 Sc. Through its 4 P, Sc shares edges with 4 Ba and 4 Sc, and corners with 8 Ba and 4 Sc (Sc–P–Sc 110°).", "The formation energy is relative to bcc Ba, hcp Sc (ferromagnetic in r²SCAN+rVV10, unlike the real metal; the moments lower that metal by about 40 meV per Sc atom) and black P (measured enthalpies usually start from red P or else from white P, which lies higher)."], "on_the_method": {"known_error": "On compounds with a large volume per atom in our tests, it missed measured formation enthalpies by 0.06 eV per atom and volumes by 1.7% on average. Its competing phases and elements may have used any of our builds. Put on one zero, their energies agreed within 0.13 meV per atom in nine of ten, but about one magnetic run in fifty ended in another state."}}, "run_times": {"relaxation_and_ground_state": ["The learned potential PET-MAD, first guess at the structure, which DFT may not use (5 atoms): 11 s on 4 vCPUs (AMD EPYC).", "r²SCAN+rVV10 single point, 9 runs: from 7 s (5 atoms, 400 k-points, light settings) to 29 s (5 atoms, 784 k-points, spin-polarised) on 4 vCPUs (Intel Xeon), summing to 2.4 min.", "r²SCAN+rVV10 single point, 6 runs (spin-polarised): from 4 s (10 atoms, 200 k-points, light settings) to 17 s (10 atoms, 392 k-points) on 16 vCPUs, summing to 60 s.", "r²SCAN+rVV10 relaxation, 2 runs (spin-polarised, 5 steps): 11 s (5 atoms, 288 k-points) and 23 s (10 atoms, 392 k-points) on 16 vCPUs (Intel Xeon).", "r²SCAN+rVV10 single point (5 atoms, 400 k-points, spin-polarised, light settings): 45 s on 4 vCPUs (Intel Xeon).", "r²SCAN+rVV10 single point with band energies (10 atoms, 392 k-points, bands at 111 k-points, spin-polarised): 29 s on 16 vCPUs (Intel Xeon).", "Together these used 46 vCPU-minutes."]}}